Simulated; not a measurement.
{"formula": "MnFeIrAl", "space_group": "F-43m", "property": "Bader charges", "method": {"name": "r²SCAN, with Bader's analysis of the density", "program": "our DFT code", "known_error": "In our tests on over 100 crystals, our DFT code's and VASP's mean charges of an element differed by 0.01 e in the median, and by about 0.3 e at most, in perchlorates, where our DFT code's match a calculation with all the electrons."}, "notes": ["A Bader charge is not an oxidation state: in a salt it's usually smaller, and in an alloy it also counts how the atoms share the space.", "Our own script averages the atoms' charges, and gives any maximum of the density on a bond between two like atoms of a non-metal or metalloid to those atoms.", "Electrons between the atoms, as in an electride, count as an atom's unless the density has a maximum there.", "The values leave out spin–orbit coupling.", "The remaining notes are on the crystal's structure and ground state.", "r²SCAN puts the magnetic metals Cr, Fe and Co too low in energy beside many of their compounds, so one that has been made can seem unstable, most of all where that element is among its competing phases.", "r²SCAN can give a metal moments that are too large, or that the real one lacks, and can choose the wrong order."], "caution": "The crystal's structure or ground state is in some doubt; see the notes after the results.", "values": {"mean_charges_e": {"Mn": 0.71, "Fe": -0.2, "Ir": -2.5, "Al": 1.99}, "mean_basin_volumes_Å3": {"Mn": 10.1, "Fe": 13.1, "Ir": 24.1, "Al": 5.4}}, "structure": {"cell": {"a": 5.95}, "sites": [["Mn", "4a", 0, 0, 0], ["Fe", "4c", 0.25, 0.25, 0.25], ["Ir", "4d", 0.75, 0.75, 0.75], ["Al", "4b", 0.5, 0.5, 0.5]], "relaxed_in": "r²SCAN", "starting_structure": "a calculated one from the Open Quantum Materials Database"}, "ground_state": {"method": "r²SCAN", "program": "our DFT code", "energy_above_hull_meV_per_atom": 87, "magnetic_order": "antiferromagnetic"}, "notes_on_the_results": {"notes": ["The remaining notes are on the crystal's structure and ground state.", "In its magnetic order, a distortion strains the crystal by up to 1.1% and shifts atoms by up to 0.04 Å, which is averaged out in the structure that is given."]}, "run_times": {"this_property": ["Our DFT code, r²SCAN single point with Bader charges (8 atoms, 864 k-points, spin-polarised): 3.1 min on 4 vCPUs (Intel Xeon)."]}}